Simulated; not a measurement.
{"formula": "BiSbTe3", "space_group": "P2/m", "property": "point defect", "of": {"defect": "Ta on Bi's site"}, "method": {"name": "HSE06 supercell at one k-point, with the atoms relaxed from where r²SCAN+rVV10 left them after a search in PBEsol, and corrected for its size, with r²SCAN+rVV10's changes of energy in a larger supercell of 100 atoms", "program": "VASP 6.6.1, with our DFT code for the band gap and the permittivities, and pydefect 0.10.1 for the correction", "known_error": "Twelve levels of V to Ni in five semiconductors, none an oxide or halide, lay 0.2 eV too near the valence band on average and up to 0.75; those tests had no larger supercell, no relaxation in the hybrid and no 4d or 5d guest. This method failed a later check on impurities in Ge, which was that check's only host with a gap under 1 eV. It missed 9 of 19 measured levels, and we allowed at most a fifth. With each missed one put at a band edge, it was off by 31% of the gap on average, and a guess of mid-gap by 24%. That leaves out 11 more, which it hadn't settled or hadn't been run for."}, "notes": ["Each charge's spin was chosen at a k-point that splits degenerate levels, and in PBEsol unless another came close there, so a higher one may be the true one. Only the nearest neighbours are listed, so longer bonds may be left out.", "Spin–orbit coupling is left out, though it is strong in the 5d shell of Ta, so any level or spin that involves that shell is less sure.", "The remaining notes are on the crystal's structure and ground state.", "The ground state's two gaps alone don't show whether spin–orbit coupling has inverted the bands.", "Without spin–orbit coupling, the gap in r²SCAN+rVV10 of a compound of Pb, Bi or Po can be far wider than the real one, as it is in PbTe and Bi₂Te₃.", "With spin–orbit coupling a gap in r²SCAN+rVV10 is usually too narrow, unless the bands are inverted, so it needn't be nearer the real one than the gap without."], "caution": "Some of these results are doubtful; see the notes after them.", "structure": {"cell": {"a": 7.521, "b": 4.338, "c": 10.715, "beta": 103.49}, "sites": [["Bi", "2m", 0.3964, 0, 0.1946], ["Sb", "2n", 0.1015, 0.5, 0.8087], ["Te", "1a", 0, 0, 0], ["Te", "1e", 0.5, 0.5, 0], ["Te", "2m", 0.207, 0, 0.6467], ["Te", "2n", 0.2762, 0.5, 0.3593]], "relaxed_in": "r²SCAN+rVV10", "starting_structure": "an ordered model of a disordered alloy, made by putting other elements into a structure from the Materials Project or the Crystallography Open Database and relaxing it with the learned potential PET-OMat"}, "values": {"host_band_gap_eV": 0.64, "stable_charges": [2, 1, 0], "further_charges_may_be_stable": true, "transition_levels": [{"charges": "+2/+1", "above_valence_band_eV": 0.4, "below_conduction_band_eV": 0.24}, {"charges": "+1/0", "above_valence_band_eV": 0.55, "below_conduction_band_eV": 0.09}], "capture_of_a_carrier": {"charge_before": 1, "captures": "hole", "zero_phonon_line_eV": 0.4, "relaxation_energy_eV": 0.11, "mean_phonon_energy_meV": null, "huang_rhys_factor": null, "classical_barrier_to_nonradiative_capture_eV": null, "emission_peak_if_radiative_eV": 0.29, "emission_width_at_300_K_eV": 0.18}}, "ground_state": {"method": "r²SCAN+rVV10", "program": "our DFT code", "energy_above_hull_meV_per_atom": 0, "magnetic_order": "none"}, "notes_on_the_results": {"notes": ["Charges from +2 to 0 were calculated, in a supercell of 50 atoms whose images lie 11.5 Å apart. There, at one mean-value k-point, away from Γ, VASP relaxed 17 defect structures with PBEsol, and then, with r²SCAN+rVV10, the best at each charge that the defect held. A relaxation stops, often at its first step in the second functional, once it is predicted to gain under 4 meV more in the first or 8 meV in the second, and that gain is counted. One that runs out of steps may have up to 50 meV left. The size correction (after Kumagai and Oba) uses a static permittivity of 23 to 154 by axis, from our DFT code's perturbation theory with r²SCAN. That functional gives this crystal a direct gap of only 0.49 eV, so the permittivity is a rough one, from a coarse k-mesh that avoids the points of high symmetry.", "VASP then relaxed the perfect cell and three of the defect's structures in HSE06, on the same lattice but without dispersion forces. The perfect cell's atoms moved by up to 0.06 Å, which gained 0.09 eV, and the defect's structures were given the same moves beforehand. The valence-band top is the perfect cell's highest level, moved by r²SCAN's step from its k-point to the true top. The gap of 0.64 eV is HSE06's by our DFT code on r²SCAN's structure, plus the 0.01 eV by which relaxing widened it at the cell's k-point. These values leave out spin–orbit coupling, which narrows the ground state's gap by 0.37 eV.", "With r²SCAN+rVV10, VASP also relaxed the states that are stable or nearly so in a larger supercell, of 100 atoms whose images lie 15.1 Å apart, and corrected them likewise. That changed their energies by +0.27 eV at +2, +0.19 eV at +1 and +0.11 eV at 0. HSE06 wasn't run in that cell, and its energies at those charges are given the same changes.", "As the Fermi level rises through the gap, the defect's charge goes from +2 to +1, then 0. (+2/+1) lies 0.40 eV above the valence-band top and 0.24 eV below the conduction-band bottom. (+1/0) lies 0.55 eV above the valence-band top and 0.09 eV below the conduction-band bottom. No negative state was found to be stable in the gap.", "Counting from the valence-band top, the study from r²SCAN+rVV10's energies, in HSE06's gap of 0.63 eV on r²SCAN's structure, has (+2/+1) at 0.37 eV; (+1/0) at 0.51 eV.", "At a charge of +2, it has 6 Te at 2.77 to 2.84 Å, where Bi had 6 Te at 3.05 to 3.21 Å. At a charge of +1, with one unpaired electron and 67% of the atoms' spin on one Ta, it has 6 Te at 2.78 to 2.86 Å, where Bi had 6 Te at 3.05 to 3.21 Å. At a charge of 0, with two unpaired electrons and 63% of the atoms' spin on one Ta, it has 6 Te at 2.80 to 2.90 Å, where Bi had 6 Te at 3.05 to 3.21 Å.", "The defect's own relaxation in HSE06 gained 0.04 eV at +2, 0.01 eV at +1 and 0.03 eV at 0.", "At a charge of +1 the defect can capture a hole from the valence-band top, which frees 0.40 eV. The atoms then move, by 1.8 amu^½ Å in mass-weighted distance, and give 0.11 eV to phonons, so the emission peaks at 0.29 eV. Of that relaxation, 0.06 eV is the correction for the cell's size, mostly for the ions' polarisation beyond it. The motion and its forces are only those within the cell. They relax too little within the cell for the phonons' energy to be told from noise, but by a classical estimate the band is 0.18 eV wide at half its height at 300 K. As it came, that energy is 14 meV, for a Huang–Rhys factor of 7.9, which is only for information. The two states' parabolas cross 0.18 eV up, which is the classical barrier to capture without light. Any error in HSE06's gap passes into these energies. This isn't the light of a transition within Ta's own d or f shells, which wasn't calculated. With so little relaxation the barrier can't be told from noise either. In our one test, HSE06 put the emission of C in GaN 0.6 eV too low.", "Where Ta has a partly filled d or f shell, its levels are less sure, since its starting structures and spins come from semilocal functionals, and a hybrid too can misplace such a shell. No run was made at a negative charge, since the search stops where PBEsol shows no level of the defect's own for more electrons, so such a state isn't ruled out.", "The charge +1 is stable by only 0.08 eV, which is within this method's error, so it may not be stable at all.", "The functionals r²SCAN+rVV10, HSE06 and DD-RSH-CAM agree that this defect can turn positive (a donor level), and that it is stable at a charge of +2, +1 and 0. A level counts here however deep it is, and needn't dope the crystal. Further charges may be stable in each. Of the levels that can be compared, (+1/0) differs most: r²SCAN+rVV10, HSE06 and DD-RSH-CAM put it 81%, 86% and 86% of the way up their gaps, and differ by 5% of the gap. These results aren't independent: each hybrid starts from r²SCAN+rVV10's structures and spins and tries no other charge, and r²SCAN+rVV10 takes HSE06's band edges."]}, "run_times": {"this_property": ["Our DFT code, r²SCAN single point, 2 runs (10 atoms): 9 s (30 k-points) and 19 s (120 k-points) on 4 vCPUs (AMD EPYC).", "Our DFT code, r²SCAN single point with band energies (10 atoms, 72 k-points, bands at 124 k-points): 15 s on 16 vCPUs (AMD EPYC).", "Our DFT code, r²SCAN single point with band energies, 3 runs (10 atoms): from 14 s (70 k-points, bands at 4 k-points) to 20 s (72 k-points, bands at 33 k-points) on 4 vCPUs (AMD EPYC), summing to 49 s.", "Our DFT code, HSE06 single point with band energies (10 atoms, 50 k-points, bands at 7 k-points): 4.8 min on 16 vCPUs (AMD EPYC).", "Our DFT code, r²SCAN DFPT permittivity and Born charges with their ground state (10 atoms, 30 k-points): 2.0 min on 16 vCPUs (AMD EPYC).", "Our DFT code, r²SCAN DFPT Γ-point phonons with their ground state (10 atoms, 30 k-points): 6.3 min on 16 vCPUs (AMD EPYC).", "pydefect, finite-size charge corrections, 14 runs: 2 to 5 s each on 4 vCPUs (AMD EPYC), summing to 38 s.", "Its runs, timed or not, include those on the perfect crystal, and the semilocal search for the defect's structures."]}}